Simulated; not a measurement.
{"material": "amorphous SiO₂/largely crystalline HfO₂ with an oxide layer of 75% Sr and 25% Tc", "family": "dipole layers between amorphous silica and largely crystalline hafnia", "design": {"dopant": "Tc", "codopant": "Sr", "share": 75}, "added_cations_1e14_per_cm2": {"Sr": 5.44, "Tc": 1.81}, "method": "Learned potentials made this structure. NEP89 quenched the two films, and PET-MAD relaxed them, and then, with every mass set to 25 u, melted the middle of the stack at 5000 K, held it at 3200 K for 4.5 ps, cooled it to 1400 K in 9 ps and then to 100 K, and relaxed it. r²SCAN at 500 eV (PAW, Γ point, dipole correction) then relaxed it for up to 12 steps, towards 0.12 eV/Å. Atoms tagged 0 stayed where the potentials put them, and those tagged 2 moved as one body. The undoped stacks' and crystalline oxides' values were calculated beforehand in the DFT code, with the same PAW files. A threshold shift is the vacuum step of a blank, which is the same stack with a layer of HfO₂, less this stack's. In trials with Tc alone, no chain of bonds joined the silica to the hafnia in 8 of 11 cells. The shift of such a cell is that of two separate faces with the oxide between them, and not of a bonded gate stack.", "check_against_measurements": "This method missed its check: for six elements, differences between mean shifts were 0.32 V off, where 0.25 was allowed and predicting no change gives 0.44. That supports a large change's direction, and not its size. The other quantities are unchecked. Measured with Sr alone, in other stacks: the most negative of five caps of unknown dose (Kirsch et al., Applied Physics Letters, 2008), whose shifts were 0.25 to 0.6 V in size (Sivasubramani et al., VLSI Symposium 2007). No measured shift was compared for Tc.", "limits": "There is no silicon channel, gate metal or fixed charge, and the layer was put at the interface by hand. The potentials have no explicit long-range electrostatics. PET-MAD's energies favour large dipoles more than r²SCAN's do, so it probably exaggerates differences between layers. The slab's free faces can set its gap. The melt's height is fixed by an assumed volume for each oxide, which the added thickness mostly repeats.", "note": "This is one small glass. Its step scatters from glass to glass by 0.6 to 1.2 V, depending on the layer, so only the mean of many is a prediction. A state's shares are as the DFT code divides it among the atoms, and another division would give other shares.", "zero_of_the_shifts": "The blank only adds HfO₂ to HfO₂, which should shift nothing, yet its vacuum step lies 0.26 ± 0.05 V from that of the stack with no layer, for an unknown cause. So the zero of these shifts is unsure by about that much, and those from the blank were mostly more negative than the measured ones.", "threshold_shift_of_all_cells_V": {"mean": -0.883, "standard_error": 0.09, "cells": 110, "mean_from_the_stack_with_no_layer": -0.602}, "r2SCAN": {"vacuum_step_hafnia_less_silica_eV": 1.117, "slab_gap_eV": 0.504, "highest_filled_state_shares": {"O": 0.96, "Si": 0.0, "Hf": 0.04, "Tc": 0.0, "Sr": 0.0}, "lowest_empty_state_shares": {"O": 0.47, "Si": 0.0, "Hf": 0.01, "Tc": 0.5, "Sr": 0.02}, "threshold_shift_V": -2.288, "largest_force_left_eV_per_angstrom": 0.112, "dopants": {"Sr": {"effective_coordination_number": 4.97, "oxygen_bond_angstrom": 2.509, "share_of_its_oxygens_on_Si": 0.32, "share_of_its_oxygens_on_Hf": 0.6}, "Tc": {"effective_coordination_number": 4.33, "oxygen_bond_angstrom": 1.761, "share_of_its_oxygens_on_Si": 0.0, "share_of_its_oxygens_on_Hf": 0.56}}, "Si_O_Si_bridges": 45, "oxygens_on_one_Si": 6, "O_O_bonds": 0}, "structure_from_the_learned_potentials": {"cell_angstrom": [10.5, 10.5, 30.0], "elements": "O O O O O Si Si O O O O O O O Si O O Si O O O Si Si Si Si O O Si O O O Si O Si O O O O O O O Si O O O Si O Si O O Si Si O O Si O Si O O Si Si O O O Si O Si O O Si O Si Hf Hf Hf Hf Hf O O O O Hf O O Hf O Hf Hf Hf O O O O Hf O Hf O O O O O O O O O O O O O O O Hf Hf O Hf O Hf O O O Hf O Hf O O O O Hf O Hf O Hf Hf Hf O O O O O O O O O Hf O O O O Tc Sr O Sr Tc O O O Sr O O Sr Sr O Sr O O", "tags": "111011110011111000011110100010110000011011011000010000010010110001100001212121212122212122111222111222212211211212212212111122111111212212212211111111111111111111111", "positions_angstrom": [[3.827, 0.154, 13.541], [2.453, 7.918, 10.711], [2.216, 4.643, 10.122], [6.349, 4.383, 5.863], [6.981, 8.868, 9.533], [3.256, 7.231, 11.98], [2.021, 4.365, 11.71], [4.85, 7.252, 11.524], [3.03, 7.819, 6.216], [0.044, 4.913, 8.594], [10.165, 0.268, 10.066], [9.637, 3.155, 14.294], [8.002, 9.786, 11.852], [6.069, 4.949, 11.618], [2.863, 9.527, 14.211], [4.617, 9.996, 6.384], [5.6, 1.878, 5.87], [1.66, 4.864, 8.65], [2.139, 3.711, 7.618], [2.672, 2.805, 11.922], [2.801, 5.68, 12.294], [6.797, 3.456, 11.585], [2.504, 9.08, 9.573], [7.954, 4.515, 6.128], [6.148, 6.423, 10.96], [3.749, 8.804, 8.565], [10.024, 2.492, 7.549], [2.183, 3.877, 5.997], [6.632, 2.952, 10.005], [4.959, 3.397, 7.943], [1.331, 2.148, 9.908], [9.747, 3.374, 12.744], [3.728, 3.622, 5.567], [8.817, 10.15, 6.264], [9.662, 0.844, 5.532], [1.021, 2.878, 5.402], [1.15, 9.013, 8.562], [9.311, 2.903, 9.875], [6.273, 6.416, 9.343], [2.187, 6.271, 8.055], [0.46, 4.346, 12.171], [2.718, 1.708, 10.615], [5.723, 0.973, 8.342], [9.486, 8.395, 9.997], [2.698, 0.03, 10.434], [6.803, 7.678, 8.415], [1.872, 5.429, 5.588], [10.202, 9.527, 9.046], [5.679, 7.827, 7.246], [3.06, 8.127, 13.282], [5.149, 3.364, 6.315], [10.038, 2.383, 5.921], [9.385, 9.998, 7.765], [8.171, 4.303, 7.743], [5.798, 0.552, 6.76], [4.178, 2.046, 10.062], [9.48, 3.697, 8.491], [8.848, 3.365, 5.382], [10.127, 1.893, 12.047], [4.233, 8.568, 7.051], [8.07, 8.615, 10.796], [8.307, 3.88, 12.112], [7.244, 10.468, 6.38], [8.555, 5.945, 5.611], [9.135, 7.288, 6.33], [3.372, 9.092, 15.744], [5.428, 2.386, 9.092], [8.223, 7.359, 7.689], [0.26, 7.228, 6.508], [1.817, 6.752, 6.544], [8.934, 8.699, 5.529], [10.336, 1.792, 10.435], [1.022, 1.221, 24.182], [4.94, 4.705, 20.512], [3.617, 2.971, 23.097], [9.985, 8.358, 20.334], [8.865, 6.471, 23.074], [1.46, 3.781, 17.218], [2.5, 4.719, 22.802], [3.797, 6.427, 20.953], [7.745, 4.722, 22.789], [2.694, 2.99, 18.97], [4.988, 2.975, 24.571], [7.43, 9.965, 24.607], [6.282, 1.219, 24.193], [3.796, 9.878, 20.994], [3.618, 6.472, 23.094], [5.373, 4.456, 16.875], [8.863, 9.97, 23.073], [2.174, 2.968, 24.618], [9.985, 9.908, 18.741], [1.572, 4.199, 20.031], [6.746, 5.22, 19.839], [6.282, 4.72, 24.191], [10.232, 2.97, 24.549], [1.026, 4.718, 24.184], [6.166, 9.214, 17.154], [2.317, 4.029, 14.394], [8.231, 10.251, 16.397], [5.027, 1.227, 22.612], [5.027, 8.221, 22.61], [7.431, 6.471, 24.605], [2.172, 6.471, 24.611], [1.008, 6.926, 20.117], [7.746, 8.22, 22.786], [10.274, 1.224, 22.592], [9.304, 3.015, 20.897], [8.616, 1.54, 18.886], [10.275, 8.225, 22.594], [4.179, 4.425, 18.705], [8.945, 10.013, 20.995], [6.284, 8.218, 24.189], [7.756, 6.247, 18.293], [7.43, 2.972, 24.607], [1.026, 8.222, 24.182], [3.384, 8.309, 18.492], [3.615, 9.974, 23.094], [4.986, 9.974, 24.566], [5.831, 6.417, 17.525], [2.171, 9.971, 24.615], [2.762, 8.161, 20.4], [9.092, 6.577, 21.003], [4.899, 1.022, 20.395], [3.755, 1.26, 18.789], [10.233, 6.472, 24.548], [4.986, 6.472, 24.57], [3.707, 2.946, 20.904], [4.536, 7.903, 16.904], [6.397, 0.104, 14.412], [10.462, 5.082, 20.504], [8.378, 5.963, 16.474], [10.155, 1.058, 20.24], [8.863, 2.972, 23.074], [7.735, 3.295, 19.52], [2.499, 1.223, 22.799], [10.274, 4.719, 22.596], [1.218, 9.5, 20.434], [2.501, 8.224, 22.801], [5.025, 4.725, 22.611], [7.054, 3.632, 17.623], [10.23, 9.976, 24.548], [7.746, 1.22, 22.796], [1.092, 1.687, 19.073], [7.919, 10.06, 18.474], [6.39, 0.063, 19.588], [5.858, 7.901, 15.108], [8.29, 8.062, 18.895], [6.137, 2.786, 20.49], [6.974, 9.335, 15.392], [4.388, 2.544, 14.167], [3.773, 3.305, 16.422], [9.675, 0.036, 13.756], [2.283, 4.742, 15.953], [8.257, 8.523, 14.502], [1.327, 9.97, 14.324], [3.593, 5.943, 16.281], [1.86, 10.247, 17.83], [6.108, 2.326, 12.455], [5.882, 4.417, 15.001], [7.421, 6.055, 14.291], [5.627, 10.481, 11.936], [7.499, 7.204, 11.504], [9.439, 3.812, 16.599], [0.978, 5.82, 15.768], [9.217, 4.812, 18.895]]}, "structure_after_r2SCAN": {"cell_angstrom": [10.5, 10.5, 30.0], "elements": "O O O O O Si Si O O O O O O O Si O O Si O O O Si Si Si Si O O Si O O O Si O Si O O O O O O O Si O O O Si O Si O O Si Si O O Si O Si O O Si Si O O O Si O Si O O Si O Si Hf Hf Hf Hf Hf O O O O Hf O O Hf O Hf Hf Hf O O O O Hf O Hf O O O O O O O O O O O O O O O Hf Hf O Hf O Hf O O O Hf O Hf O O O O Hf O Hf O Hf Hf Hf O O O O O O O O O Hf O O O O Tc Sr O Sr Tc O O O Sr O O Sr Sr O Sr O O", "tags": "111011110011111000011110100010110000011011011000010000010010110001100001212121212122212122111222111222212211211212212212111122111111212212212211111111111111111111111", "positions_angstrom": [[3.836, 0.102, 13.388], [2.45, 7.887, 10.665], [2.165, 4.61, 10.133], [6.349, 4.383, 5.863], [6.994, 8.875, 9.513], [3.248, 7.211, 11.938], [2.014, 4.329, 11.748], [4.845, 7.228, 11.496], [3.03, 7.819, 6.216], [0.044, 4.913, 8.594], [10.149, 0.266, 10.038], [9.696, 2.872, 14.252], [8.05, 9.801, 11.81], [6.13, 4.948, 11.598], [2.906, 9.51, 14.145], [4.617, 9.996, 6.384], [5.6, 1.878, 5.87], [1.66, 4.864, 8.65], [2.139, 3.711, 7.618], [2.636, 2.752, 11.878], [2.802, 5.672, 12.242], [6.791, 3.433, 11.596], [2.498, 9.071, 9.568], [7.954, 4.515, 6.128], [6.158, 6.422, 10.952], [3.749, 8.804, 8.565], [10.024, 2.492, 7.549], [2.183, 3.877, 5.997], [6.638, 2.942, 9.998], [4.959, 3.397, 7.943], [1.346, 2.11, 9.816], [9.773, 3.273, 12.738], [3.728, 3.622, 5.567], [8.817, 10.15, 6.264], [9.662, 0.844, 5.532], [1.021, 2.878, 5.402], [1.15, 9.013, 8.562], [9.316, 2.902, 9.867], [6.276, 6.415, 9.33], [2.187, 6.271, 8.055], [0.44, 4.311, 12.193], [2.708, 1.683, 10.584], [5.723, 0.973, 8.342], [9.5, 8.371, 9.973], [2.688, 0.011, 10.411], [6.803, 7.678, 8.415], [1.872, 5.429, 5.588], [10.202, 9.527, 9.046], [5.679, 7.827, 7.246], [2.994, 8.111, 13.218], [5.149, 3.364, 6.315], [10.038, 2.383, 5.921], [9.385, 9.998, 7.765], [8.171, 4.303, 7.743], [5.798, 0.552, 6.76], [4.163, 2.037, 10.03], [9.48, 3.697, 8.491], [8.848, 3.365, 5.382], [10.194, 1.847, 11.983], [4.233, 8.568, 7.051], [8.092, 8.617, 10.779], [8.313, 3.78, 12.151], [7.244, 10.468, 6.38], [8.555, 5.945, 5.611], [9.135, 7.288, 6.33], [3.511, 9.066, 15.614], [5.426, 2.385, 9.098], [8.223, 7.359, 7.689], [0.26, 7.228, 6.508], [1.817, 6.752, 6.544], [8.934, 8.699, 5.529], [10.362, 1.786, 10.381], [1.074, 1.159, 23.876], [4.967, 4.641, 20.254], [3.668, 2.91, 22.791], [10.059, 8.285, 20.037], [8.917, 6.409, 22.768], [1.31, 4.187, 16.87], [2.552, 4.658, 22.496], [3.833, 6.387, 20.665], [7.797, 4.66, 22.483], [2.758, 2.984, 18.495], [5.039, 2.914, 24.264], [7.481, 9.904, 24.301], [6.333, 1.158, 23.887], [3.834, 9.846, 20.677], [3.669, 6.411, 22.788], [5.373, 4.361, 16.753], [8.915, 9.909, 22.767], [2.226, 2.907, 24.312], [10.106, 9.846, 18.406], [1.575, 4.124, 19.602], [6.77, 5.126, 19.518], [6.334, 4.659, 23.884], [10.284, 2.909, 24.243], [1.078, 4.657, 23.878], [6.316, 9.121, 16.989], [2.37, 4.001, 14.169], [8.234, 10.34, 16.239], [5.078, 1.166, 22.306], [5.079, 8.159, 22.304], [7.482, 6.409, 24.299], [2.224, 6.41, 24.305], [1.082, 6.902, 19.83], [7.798, 8.159, 22.48], [10.326, 1.163, 22.286], [9.385, 2.928, 20.618], [8.737, 1.489, 18.584], [10.326, 8.163, 22.288], [4.163, 4.537, 18.46], [8.965, 9.98, 20.599], [6.335, 8.157, 23.883], [7.889, 6.142, 18.097], [7.482, 2.91, 24.301], [1.078, 8.16, 23.876], [3.484, 8.243, 18.273], [3.667, 9.912, 22.787], [5.038, 9.912, 24.259], [5.992, 6.329, 17.186], [2.223, 9.91, 24.308], [2.805, 8.111, 20.172], [9.141, 6.501, 20.65], [4.874, 1.023, 20.121], [3.788, 1.237, 18.452], [10.285, 6.41, 24.242], [5.038, 6.411, 24.264], [3.713, 2.902, 20.54], [4.651, 7.836, 16.756], [6.574, 0.067, 14.217], [10.518, 4.972, 20.227], [8.528, 5.681, 16.3], [10.341, 0.961, 19.901], [8.915, 2.91, 22.768], [7.75, 3.159, 19.332], [2.55, 1.162, 22.493], [10.326, 4.658, 22.29], [1.246, 9.541, 20.179], [2.553, 8.163, 22.495], [5.076, 4.664, 22.305], [6.974, 3.367, 17.422], [10.282, 9.915, 24.241], [7.797, 1.159, 22.49], [1.101, 1.695, 18.536], [7.991, 10.018, 18.358], [6.425, 0.143, 19.326], [5.917, 7.981, 14.886], [8.413, 7.994, 18.579], [6.152, 2.765, 20.33], [7.118, 9.292, 15.234], [4.332, 2.429, 14.187], [3.618, 3.276, 16.388], [9.751, 0.098, 13.778], [2.234, 4.955, 15.611], [8.424, 8.453, 14.448], [1.402, 10.02, 14.404], [3.65, 5.975, 16.055], [1.949, 10.149, 17.506], [6.044, 2.314, 12.414], [5.778, 4.327, 14.845], [7.404, 5.94, 14.298], [5.677, 10.485, 11.892], [7.504, 7.218, 11.477], [9.392, 3.348, 16.586], [1.181, 6.166, 15.115], [9.224, 4.642, 18.67]]}, "run_times": ["melt and quench of 2 cells with the learned potential PET-MAD, 64 runs (165 atoms): 2,570 to 5,866 s each on 4 vCPUs (AMD EPYC, Intel Xeon).", "r²SCAN relaxation, 127 runs (165 atoms): 171 to 1,228 s each on 16 vCPUs (AMD EPYC, Intel Xeon).", "HSE06 single point, 4 runs (165 atoms): 699 to 2,235 s each on 16 vCPUs (AMD EPYC, Intel Xeon)."]}